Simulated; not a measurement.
{"formula": "LaCuZn3", "space_group": "Cmcm", "property": "plasma frequency and Fermi velocity", "method": {"name": "r²SCAN", "program": "The DFT code and BoltzTraP2 26.3.1", "known_error": "In our tests on 28 metals, its plasma frequencies missed the measured ones by 13% in the median and were mostly too high, most of all in the magnets Fe and FeSn, at 1.7 and 2.6 times the measured."}, "notes": ["BoltzTraP2 interpolated the bands from 1308 irreducible k-points. The sums over the Fermi surface are at 300 K, without spin–orbit coupling. The plasma frequency is Drude's, unscreened. All electrons are taken to have one mean free path λ, which isn't calculated. Correlations that make electrons heavier are left out."], "structure": {"cell": {"a": 5.97, "b": 10.121, "c": 6.206}, "sites": [["La", "4c", 0, 0.2349, 0.25], ["Cu", "4c", 0, 0.6431, 0.25], ["Zn", "4c", 0, 0.884, 0.25], ["Zn", "8e", 0.2826, 0, 0]], "relaxed_in": "r²SCAN", "starting_structure": "a calculated one from the Alexandria database"}, "values": {"plasma_frequency_eV": 4.02, "rms_fermi_velocity_1e5_m_per_s": 4.17, "resistivity_times_mean_free_path_1e-16_ohm_m2": 14.2, "lowest_plasma_frequency_eV": 3.5, "highest_plasma_frequency_eV": 4.57, "resistivity_times_mean_free_path_along_best_axis_1e-16_ohm_m2": 10.9, "resistivity_times_mean_free_path_along_worst_axis_1e-16_ohm_m2": 19.8}, "ground_state": {"method": "r²SCAN", "program": "dft", "energy_above_hull_meV_per_atom": 39, "magnetic_order": "none"}, "notes_on_the_results": {"notes": ["The plasma frequency is 4.57 eV along c, 3.92 along a and 3.50 along b, with a root mean square of 4.02. On their own k-mesh, these sums have 0.67 states per eV and atom at the Fermi level.", "The resistivity times λ is 10.9 × 10⁻¹⁶ Ω m² along c, 14.4 along a and 19.8 along b, with a harmonic mean of 14.2."]}, "run_times": {"this_property": ["r²SCAN single point with band energies, 7 runs (10 atoms, 240 k-points): from 8 s (bands at 80 k-points) to 55 s (bands at 320 k-points) on 16 vCPUs, summing to 2.9 min.", "BoltzTraP2, band interpolation and Boltzmann transport, 4 runs (10 atoms, 8 bands): from 9 s (80 irreducible k-points) to 20 s (1,308 irreducible k-points) on 4 vCPUs (AMD EPYC), summing to 48 s.", "Together these used 49 vCPU-minutes."]}}